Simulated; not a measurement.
{"formula": "Dy(OH)2Cl", "space_group": "P2_1/m", "property": "lattice thermal conductivity", "of": {"temperature_K": 300}, "method": {"name": "the phonons' Boltzmann equation with three-phonon, four-phonon and isotope scattering, and wave-like tunnelling between branches, on forces from r²SCAN+rVV10", "program": "Our DFT code, and phono3py 4.13, with our own scripts for the force constants, the four-phonon rates and the isotopes' scattering", "known_error": "In our test of r²SCAN near 300 K on 44 crystals that are bonded in three dimensions, it lay typically 13% above single crystals' measured values and 50% above polycrystals', and one in ten was off by a factor of 2. None of those was a metal or a magnet, or held hydrogen. Our first tests had four-phonon rates from the quartic constants alone. With this record's method, on r²SCAN's or r²SCAN+rVV10's forces from our DFT code, 68 crystals' conductivities near 300 K lay a median of 12% above their measured values, and missed them by a factor of 1.3 on average. Most of those have no molecular ion."}, "notes": ["The conductivity is a mean over directions, for the perfect lattice as it is at 0 K, whether or not that survives to this temperature.", "The force constants were fitted to the forces in 118 randomly displaced supercells, with Born charges found by perturbation theory in our DFT code with r²SCAN.", "The strongest bonds set the cubic forces' share, which says little of a loosely held atom.", "The carriers' medians are weighted by the heat that each mode carries, and that of the free path needn't be the product of the other two. These medians follow whichever modes still carry the heat, so more scattering can raise them.", "The carriers' speed along a direction is only its part that way, and the figures that name no direction are of the mean.", "Branches are counted from the lowest at each wavevector.", "The phonons' mesh has 637 wavevectors, and a listed mode's share of the heat is that of all its equivalent wavevectors together. The modes nearest Γ also stand for the longer waves that the mesh misses, so their shares, and those of the lowest frequencies, depend on the mesh.", "Tunnelling between branches is in the conductivity, and is left out of the shares of the heat and of the medians.", "The 4f levels of Dy, which scatter phonons and hold heat in a real crystal, are left out.", "Hydrogen's zero-point motion is large, and its effect on the force constants is left out. In our test, r²SCAN gave LiH 1.5 times its measured conductivity, and NaH 3 times a pressed pellet's.", "Wavevectors q are in the reciprocal axes of the conventional cell.", "Our tests of these vibrations against measurement had no crystal with a partly filled 4f shell in the core.", "The remaining notes are on the crystal's structure and ground state.", "Dy is calculated as trivalent, with its 4f electrons held in the core, so their moment and levels are left out. Its PAW file is pslibrary's, regenerated with an added f projector that was set by agreement with VASP.", "The gap in r²SCAN+rVV10 is usually too narrow, but the 4f levels that are left out, above all Pr's and Tb's, can really lie inside a wide gap, and make the real one narrower still."], "caution": "Some of these results are doubtful; see the notes after them.", "structure": {"cell": {"a": 6.092, "b": 3.624, "c": 6.592, "beta": 108.52}, "sites": [["Dy", "2e", 0.2074, 0.25, 0.3814], ["O", "2e", 0.0564, 0.25, 0.6623], ["O", "2e", 0.603, 0.25, 0.4116], ["H", "2e", 0.1633, 0.25, 0.8067], ["H", "2e", 0.6213, 0.25, 0.2711], ["Cl", "2e", 0.7361, 0.25, 0.9328]], "relaxed_in": "r²SCAN+rVV10", "starting_structure": "a measured one from the Crystallography Open Database"}, "values": {"conductivity_W_per_m_K": 5.1, "conductivity_by_axis_W_per_m_K": {"a": 4.7, "b": 7.9, "c": 3.2}, "principal_conductivities_W_per_m_K": [2.5, 4.8, 7.9], "isotopically_pure_conductivity_W_per_m_K": 5.1, "conductivity_in_100_nm_grains_W_per_m_K": 3.7, "conductivity_by_axis_within_one_100_nm_grain_W_per_m_K": {"a": 3.3, "b": 6.0, "c": 2.0}, "frequency_below_which_heat_is_carried_in_100_nm_grains_cm-1": {"50%": 74, "90%": 206}, "percent_of_heat_by_the_lowest_three_branches_in_100_nm_grains": 64, "lattice_thermal_diffusivity_mm2_per_s": 2.1, "isochoric_heat_capacity_MJ_per_m3_K": 2.4, "heat_carriers": {"median_free_path_nm": 22, "median_speed_km_per_s": 2.4, "median_lifetime_ps": 8.8, "percent_of_heat_capacity_that_carries_half_the_heat": 1.4}, "heat_carriers_along_the_best_direction": {"median_speed_km_per_s": 2.0, "median_lifetime_ps": 6.7, "percent_of_heat_capacity_that_carries_half_the_heat": 1.6}, "heat_carriers_along_the_worst_direction": {"median_speed_km_per_s": 1.7, "median_lifetime_ps": 13, "percent_of_heat_capacity_that_carries_half_the_heat": 0.34}, "frequency_below_which_heat_is_carried_cm-1": {"50%": 56, "90%": 166}, "percent_of_heat_by_frequency_cm-1": {"0 to 50": 44, "50 to 100": 29, "100 to 150": 14, "150 to 200": 6, "200 to 250": 0, "250 to 300": 0, "300 to 350": 1, "350 to 400": 1, "over 400": 4}, "percent_of_heat_by_branch": {"1": 22, "2": 23, "3": 28, "4": 4, "5": 4, "6": 4, "7 to 36": 14}, "modes_that_carry_the_most_heat": [{"branch": 3, "at": "q = (0, 1/13, 0)", "equivalent_wavevectors": 2, "frequency_cm-1": 38, "speed_km_per_s": 5.3, "lifetime_ps": 47, "percent_of_heat": 4.4}, {"branch": 1, "at": "q = (0, 1/13, 1/7)", "equivalent_wavevectors": 4, "frequency_cm-1": 23, "speed_km_per_s": 3.2, "lifetime_ps": 47, "percent_of_heat": 2.9}, {"branch": 3, "at": "q = (1/7, 0, 0)", "equivalent_wavevectors": 2, "frequency_cm-1": 33, "speed_km_per_s": 4.1, "lifetime_ps": 40, "percent_of_heat": 2.6}, {"branch": 3, "at": "q = (1/7, 0, −1/7)", "equivalent_wavevectors": 2, "frequency_cm-1": 41, "speed_km_per_s": 4.3, "lifetime_ps": 31, "percent_of_heat": 2.1}, {"branch": 2, "at": "q = (1/7, 1/13, −1/7)", "equivalent_wavevectors": 4, "frequency_cm-1": 34, "speed_km_per_s": 2.8, "lifetime_ps": 37, "percent_of_heat": 1.8}, {"branch": 3, "at": "q = (1/7, 1/13, 0)", "equivalent_wavevectors": 4, "frequency_cm-1": 54, "speed_km_per_s": 4.7, "lifetime_ps": 13, "percent_of_heat": 1.8}, {"branch": 3, "at": "q = (0, 0, 1/7)", "equivalent_wavevectors": 2, "frequency_cm-1": 32, "speed_km_per_s": 4.0, "lifetime_ps": 31, "percent_of_heat": 1.8}, {"branch": 3, "at": "q = (1/7, 1/13, −1/7)", "equivalent_wavevectors": 4, "frequency_cm-1": 56, "speed_km_per_s": 4.6, "lifetime_ps": 13, "percent_of_heat": 1.6}], "heat_capacity_weighted_anharmonic_linewidth_percent_of_frequency": 2.0, "cubic_forces_at_classical_thermal_displacements_percent_of_harmonic": 18, "four_phonon_percent_of_heat_carrying_phonons_scattering": 11, "tunnelling_percent_of_conductivity": 4}, "ground_state": {"method": "r²SCAN+rVV10", "program": "our DFT code", "energy_above_hull_meV_per_atom": 0, "magnetic_order_without_4f_moments": "none"}, "notes_on_the_results": {"notes": ["The isotopes' scattering is by Tamura's formula, with each atom's density of modes from our own sum over 27,777 wavevectors, in place of phono3py's widths.", "The four-phonon rates are our own sum of the golden rule. Beside the quartic constants, their amplitude has the cubic ones in second order, which cancel much of the quartic term where stiff bonds swing.", "Resonances, which the three-phonon rates already count, are subtracted from the four-phonon ones, and a rate that then falls below zero is set to zero.", "The direction of the lowest principal value lies 15° from the normal to a and b.", "The conductivity would be 14% higher without four-phonon scattering, and 2% lower in the relaxation-time approximation.", "Our own correction for the longest sound waves, which phono3py's mesh samples poorly, gives 13% of the conductivity.", "The grains' walls are taken to scatter every phonon. The conductivity in grains includes 0.22 W/(m K) of tunnelling, which was calculated again with the walls' scattering added to the modes' widths. The values by axis within one grain include tunnelling.", "Tunnelling isn't calculated again for the mean values without four-phonon scattering and with one isotope of each element, but is held at 0.22 W/(m K).", "By the fitted force constants, the lowest optical mode at Γ is 99 cm⁻¹, moving the atoms mostly along a, with 82% of its kinetic energy on Cl and 16% on Dy; and the lowest mode of the waves that double the cell, at q = (0, 0, 1/2), is 26 cm⁻¹, moving the atoms mostly along a, with 82% of its kinetic energy on Dy and 14% on O. Under 40 cm⁻¹ the fit can be off by tens of cm⁻¹, and can hide a weak instability. A mode can be low because its atoms are heavy, so these shares needn't show which atom is held most loosely.", "A separate calculation of its harmonic spectrum, by frozen waves, found no imaginary mode at its own wavevectors."]}, "run_times": {"this_property": ["Drawing of randomly displaced supercells: 2 s on 4 vCPUs (AMD EPYC).", "Our DFT code, r²SCAN+rVV10 single point, 60 runs: from 8 s (36 atoms, 2×2×2 k-mesh) to 20 s (60 atoms, 4 k-points) on 4 vCPUs (AMD EPYC), summing to 14 min.", "Our DFT code, r²SCAN+rVV10 single point, 62 runs: from 6 s (48 atoms, 2×2×2 k-mesh) to 11 s (60 atoms, 2×2×2 k-mesh) on 16 vCPUs (AMD EPYC), summing to 8.8 min.", "Our DFT code, r²SCAN DFPT permittivity and Born charges with their ground state (12 atoms, 72 k-points, 288-point k-mesh for the field's response in a reduced basis, 768-point k-mesh for the sum of the electric susceptibility): 60 s on 16 vCPUs (AMD EPYC).", "phono3py and our own script, phonon Boltzmann transport with three-phonon scattering and randomly sampled four-phonon processes, after a fit of force constants to given forces (12 atoms, 637 three-phonon q-points): 33 min on 16 vCPUs (AMD EPYC).", "Together these used 12 vCPU-hours."]}}